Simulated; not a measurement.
{"material": "amorphous Si₀.₉Nb₀.₁O₂.₀₅ on 4H-SiC", "family": "amorphous insulators on GaN and silicon carbide", "design": {"channel": "4H-SiC", "host": "Si", "guest": "Nb", "share": 0.1, "nitrogen": 0}, "what": "one periodic stack of amorphous Si₀.₉Nb₀.₁O₂.₀₅ and 4H-SiC(0001), with two interfaces", "formula": "Nb4C120H24O84Si151", "method": "Quenched from the melt with the learned potential PET-MAD, and partly relaxed in r²SCAN with the channel's inner planes held. The barriers use this stack's line-up, HSE06 edges for the channel, and dielectric-dependent PBE0 edges for the vibrating glass. The channel is two mirrored halves, whose backs are capped with hydrogen and face each other across a gap.", "check_against_measurements": {"summary": "Barriers for holes were compared with 18 photoemission values from three groups, mostly of simple oxides on GaN. A change of insulator within one group's values was 0.63 eV off, against 1.03 eV for predicting no change, but among the metal oxides alone it was hardly better than predicting no change. Barriers for electrons failed the same check (1.6 eV off, no better than no change), and oxynitrides, the interface's own dipole and the other properties are unchecked.", "properties": {"barrier for holes": {"bar": "missed, with an error in a change of 0.63 eV, where 0.5 was allowed and predicting no change gives 1.03", "least_change_taken_as_resolved": "0.65 eV"}}, "failed": {"barrier for electrons": "an error in a change of 1.63 eV, against a bar of 0.50 and 1.60 for predicting no change"}}, "known_limit": "Against 12 measured cases on GaN and SiC, ten of this method's conduction edges were within about 0.8 eV, as often high as low. MgO's was about 3 eV too low, and that of an oxide of Al and Ti 1.5 eV too high. So a change in the barrier for electrons between insulators was no better than predicting none.", "caveats": ["By our own rule, a cell is partly crystallised if its cations' strongest Bragg peak is over half a perfect crystal's. Glassy ones have 0.15 to 0.4 of it, and some lie between.", "The hybrid's gaps of these glasses can miss those of real films by about 2 eV either way. Silica's is 9.9 eV against a measured 8.9 (Afanas'ev and Stesmans, 2000), and MgO's barriers on GaN are 2.3 eV for holes and 0.1 for electrons, against a measured 1.2 and 2.8 (Supardan and colleagues, 2019)."], "against_photoemission": "This very pair wasn't compared. In the check's SiO₂ on 4H-SiC, the insulator's conduction edge over the channel's valence edge is 0.13 eV above one group's measured value, and the barrier for holes is 0.88 eV above one group's measured value. This design may miss by another amount.", "quench_ps": 13.8, "partly_crystallised": false, "strongest_bragg_peak_of_the_cations": 0.278, "barriers_ev": {"electrons": 4.253, "holes": 1.223}, "r2scan_gap_at_one_k_point_ev": 0.1, "largest_force_left_ev_angstrom": 0.126, "structure_from_learned_potential": {"lattice_angstrom": [[9.228, 5.328, 0.0], [-9.228, 5.328, 0.0], [0.0, 0.0, 46.958]], "sites_fractional": [["Si", 0.0035, 0.5054, 0.5822], ["Si", 0.1686, 0.8326, 0.5833], ["Si", 0.0031, 0.0036, 0.577], ["Si", 0.1718, 0.3429, 0.5826], ["Si", 0.333, 0.6704, 0.5831], ["Si", 0.3388, 0.1697, 0.5827], ["Si", 0.4997, 0.4986, 0.5826], ["Si", 0.6707, 0.8345, 0.5841], ["Si", 0.5042, 0.0021, 0.5857], ["Si", 0.666, 0.3361, 0.5839], ["Si", 0.8279, 0.6673, 0.5858], ["Si", 0.8486, 0.1786, 0.587], ["C", 0.1685, 0.67, 0.5683], ["C", 0.3356, 0.0007, 0.5711], ["C", 0.1701, 0.1709, 0.5707], ["C", 0.3372, 0.5054, 0.5698], ["C", 0.5042, 0.8362, 0.5713], ["C", 0.5014, 0.3341, 0.5684], ["C", 0.6666, 0.6676, 0.5702], ["C", 0.8365, 0.006, 0.5713], ["C", 0.6742, 0.1701, 0.573], ["C", 0.8337, 0.5041, 0.5714], ["C", 0.9995, 0.8336, 0.5716], ["C", 0.0036, 0.3384, 0.5696], ["Si", 0.1672, 0.6671, 0.5292], ["Si", 0.3345, 0.9999, 0.5303], ["Si", 0.1676, 0.1678, 0.5293], ["Si", 0.334, 0.5014, 0.5297], ["Si", 0.5005, 0.8337, 0.5305], ["Si", 0.5006, 0.3334, 0.5293], ["Si", 0.6662, 0.6662, 0.53], ["Si", 0.8332, 0.0015, 0.5298], ["Si", 0.6684, 0.1674, 0.5311], ["Si", 0.8327, 0.5008, 0.5304], ["Si", 0.9994, 0.8324, 0.5297], ["Si", 1.0, 0.3342, 0.5298], ["C", 0.1667, 0.5, 0.5167], ["C", 0.3333, 0.8333, 0.5167], ["C", 0.1667, 1.0, 0.5167], ["C", 0.3333, 0.3333, 0.5167], ["C", 0.5, 0.6667, 0.5167], ["C", 0.5, 0.1667, 0.5167], ["C", 0.6667, 0.5, 0.5167], ["C", 0.8333, 0.8333, 0.5167], ["C", 0.6667, 1.0, 0.5167], ["C", 0.8333, 0.3333, 0.5167], ["C", 0.0, 0.6667, 0.5167], ["C", 0.0, 0.1667, 0.5167], ["Si", 0.1667, 0.5, 0.4764], ["Si", 0.3333, 0.8333, 0.4764], ["Si", 0.1667, 1.0, 0.4764], ["Si", 0.3333, 0.3333, 0.4764], ["Si", 0.5, 0.6667, 0.4764], ["Si", 0.5, 0.1667, 0.4764], ["Si", 0.6667, 0.5, 0.4764], ["Si", 0.8333, 0.8333, 0.4764], ["Si", 0.6667, 1.0, 0.4764], ["Si", 0.8333, 0.3333, 0.4764], ["Si", 0.0, 0.6667, 0.4764], ["Si", 0.0, 0.1667, 0.4764], ["C", 0.1667, 0.6667, 0.4629], ["C", 0.3333, 0.0, 0.4629], ["C", 0.1667, 0.1667, 0.4629], ["C", 0.3333, 0.5, 0.4629], ["C", 0.5, 0.8333, 0.4629], ["C", 0.5, 0.3333, 0.4629], ["C", 0.6667, 0.6667, 0.4629], ["C", 0.8333, 0.0, 0.4629], ["C", 0.6667, 0.1667, 0.4629], ["C", 0.8333, 0.5, 0.4629], ["C", 0.0, 0.8333, 0.4629], ["C", 0.0, 0.3333, 0.4629], ["Si", 0.1667, 0.6667, 0.4227], ["Si", 0.3333, 0.0, 0.4227], ["Si", 0.1667, 0.1667, 0.4227], ["Si", 0.3333, 0.5, 0.4227], ["Si", 0.5, 0.8333, 0.4227], ["Si", 0.5, 0.3333, 0.4227], ["Si", 0.6667, 0.6667, 0.4227], ["Si", 0.8333, 0.0, 0.4227], ["Si", 0.6667, 0.1667, 0.4227], ["Si", 0.8333, 0.5, 0.4227], ["Si", 0.0, 0.8333, 0.4227], ["Si", 0.0, 0.3333, 0.4227], ["C", 1.0, 0.5, 0.4094], ["C", 0.1667, 0.8333, 0.4094], ["C", 0.0, 0.0, 0.4094], ["C", 0.1667, 0.3333, 0.4094], ["C", 0.3333, 0.6667, 0.4094], ["C", 0.3333, 0.1667, 0.4094], ["C", 0.5, 0.5, 0.4094], ["C", 0.6667, 0.8333, 0.4094], ["C", 0.5, 1.0, 0.4094], ["C", 0.6667, 0.3333, 0.4094], ["C", 0.8333, 0.6667, 0.4094], ["C", 0.8333, 0.1667, 0.4094], ["Si", 1.0, 0.5, 0.3691], ["Si", 0.1667, 0.8333, 0.3691], ["Si", 0.0, 0.0, 0.3691], ["Si", 0.1667, 0.3333, 0.3691], ["Si", 0.3333, 0.6667, 0.3691], ["Si", 0.3333, 0.1667, 0.3691], ["Si", 0.5, 0.5, 0.3691], ["Si", 0.6667, 0.8333, 0.3691], ["Si", 0.5, 1.0, 0.3691], ["Si", 0.6667, 0.3333, 0.3691], ["Si", 0.8333, 0.6667, 0.3691], ["Si", 0.8333, 0.1667, 0.3691], ["C", 0.1667, 0.6667, 0.3557], ["C", 0.3333, 0.0, 0.3557], ["C", 0.1667, 0.1667, 0.3557], ["C", 0.3333, 0.5, 0.3557], ["C", 0.5, 0.8333, 0.3557], ["C", 0.5, 0.3333, 0.3557], ["C", 0.6667, 0.6667, 0.3557], ["C", 0.8333, 0.0, 0.3557], ["C", 0.6667, 0.1667, 0.3557], ["C", 0.8333, 0.5, 0.3557], ["C", 0.0, 0.8333, 0.3557], ["C", 0.0, 0.3333, 0.3557], ["H", 0.1667, 0.6667, 0.3329], ["H", 0.3333, 0.0, 0.3329], ["H", 0.1667, 0.1667, 0.3329], ["H", 0.3333, 0.5, 0.3329], ["H", 0.5, 0.8333, 0.3329], ["H", 0.5, 0.3333, 0.3329], ["H", 0.6667, 0.6667, 0.3329], ["H", 0.8333, 0.0, 0.3329], ["H", 0.6667, 0.1667, 0.3329], ["H", 0.8333, 0.5, 0.3329], ["H", 0.0, 0.8333, 0.3329], ["H", 0.0, 0.3333, 0.3329], ["Si", 0.0011, 0.5052, 0.0025], ["Si", 0.1639, 0.8361, 0.9991], ["Si", 0.0037, 0.0096, 0.9988], ["Si", 0.1616, 0.3408, 0.0001], ["Si", 0.3348, 0.6721, 0.9996], ["Si", 0.3301, 0.1615, 0.0026], ["Si", 0.4883, 0.4906, 0.9994], ["Si", 0.6645, 0.8293, 0.9991], ["Si", 0.4943, 0.9953, 0.0003], ["Si", 0.665, 0.3347, 0.0072], ["Si", 0.8291, 0.6732, 0.9982], ["Si", 0.8366, 0.177, 0.9988], ["C", 0.1678, 0.6719, 0.0134], ["C", 0.3301, 0.9967, 0.0145], ["C", 0.1671, 0.1737, 0.0133], ["C", 0.3306, 0.503, 0.013], ["C", 0.5021, 0.834, 0.0137], ["C", 0.4976, 0.3318, 0.0145], ["C", 0.6601, 0.661, 0.0125], ["C", 0.8318, 0.0035, 0.011], ["C", 0.6648, 0.1666, 0.0123], ["C", 0.8314, 0.5057, 0.0126], ["C", 0.9969, 0.8371, 0.0121], ["C", 0.9971, 0.3364, 0.0152], ["Si", 0.1678, 0.6682, 0.0536], ["Si", 0.332, 0.9983, 0.0541], ["Si", 0.166, 0.1677, 0.0536], ["Si", 0.3329, 0.501, 0.0535], ["Si", 0.5003, 0.8328, 0.0536], ["Si", 0.4995, 0.3334, 0.0549], ["Si", 0.6653, 0.6658, 0.0532], ["Si", 0.8332, 0.0008, 0.0527], ["Si", 0.6665, 0.1659, 0.0541], ["Si", 0.8333, 0.5019, 0.0543], ["Si", 0.9994, 0.8344, 0.053], ["Si", 1.0, 0.3334, 0.0544], ["C", 0.1667, 0.5, 0.0669], ["C", 0.3333, 0.8333, 0.0669], ["C", 0.1667, 1.0, 0.0669], ["C", 0.3333, 0.3333, 0.0669], ["C", 0.5, 0.6667, 0.0669], ["C", 0.5, 0.1667, 0.0669], ["C", 0.6667, 0.5, 0.0669], ["C", 0.8333, 0.8333, 0.0669], ["C", 0.6667, 1.0, 0.0669], ["C", 0.8333, 0.3333, 0.0669], ["C", 0.0, 0.6667, 0.0669], ["C", 0.0, 0.1667, 0.0669], ["Si", 0.1667, 0.5, 0.1072], ["Si", 0.3333, 0.8333, 0.1072], ["Si", 0.1667, 1.0, 0.1072], ["Si", 0.3333, 0.3333, 0.1072], ["Si", 0.5, 0.6667, 0.1072], ["Si", 0.5, 0.1667, 0.1072], ["Si", 0.6667, 0.5, 0.1072], ["Si", 0.8333, 0.8333, 0.1072], ["Si", 0.6667, 1.0, 0.1072], ["Si", 0.8333, 0.3333, 0.1072], ["Si", 0.0, 0.6667, 0.1072], ["Si", 0.0, 0.1667, 0.1072], ["C", 0.1667, 0.6667, 0.1207], ["C", 0.3333, 0.0, 0.1207], ["C", 0.1667, 0.1667, 0.1207], ["C", 0.3333, 0.5, 0.1207], ["C", 0.5, 0.8333, 0.1207], ["C", 0.5, 0.3333, 0.1207], ["C", 0.6667, 0.6667, 0.1207], ["C", 0.8333, 0.0, 0.1207], ["C", 0.6667, 0.1667, 0.1207], ["C", 0.8333, 0.5, 0.1207], ["C", 0.0, 0.8333, 0.1207], ["C", 0.0, 0.3333, 0.1207], ["Si", 0.1667, 0.6667, 0.1609], ["Si", 0.3333, 0.0, 0.1609], ["Si", 0.1667, 0.1667, 0.1609], ["Si", 0.3333, 0.5, 0.1609], ["Si", 0.5, 0.8333, 0.1609], ["Si", 0.5, 0.3333, 0.1609], ["Si", 0.6667, 0.6667, 0.1609], ["Si", 0.8333, 0.0, 0.1609], ["Si", 0.6667, 0.1667, 0.1609], ["Si", 0.8333, 0.5, 0.1609], ["Si", 0.0, 0.8333, 0.1609], ["Si", 0.0, 0.3333, 0.1609], ["C", 1.0, 0.5, 0.1741], ["C", 0.1667, 0.8333, 0.1741], ["C", 0.0, 0.0, 0.1741], ["C", 0.1667, 0.3333, 0.1741], ["C", 0.3333, 0.6667, 0.1741], ["C", 0.3333, 0.1667, 0.1741], ["C", 0.5, 0.5, 0.1741], ["C", 0.6667, 0.8333, 0.1741], ["C", 0.5, 1.0, 0.1741], ["C", 0.6667, 0.3333, 0.1741], ["C", 0.8333, 0.6667, 0.1741], ["C", 0.8333, 0.1667, 0.1741], ["Si", 1.0, 0.5, 0.2145], ["Si", 0.1667, 0.8333, 0.2145], ["Si", 0.0, 0.0, 0.2145], ["Si", 0.1667, 0.3333, 0.2145], ["Si", 0.3333, 0.6667, 0.2145], ["Si", 0.3333, 0.1667, 0.2145], ["Si", 0.5, 0.5, 0.2145], ["Si", 0.6667, 0.8333, 0.2145], ["Si", 0.5, 1.0, 0.2145], ["Si", 0.6667, 0.3333, 0.2145], ["Si", 0.8333, 0.6667, 0.2145], ["Si", 0.8333, 0.1667, 0.2145], ["C", 0.1667, 0.6667, 0.2279], ["C", 0.3333, 0.0, 0.2279], ["C", 0.1667, 0.1667, 0.2279], ["C", 0.3333, 0.5, 0.2279], ["C", 0.5, 0.8333, 0.2279], ["C", 0.5, 0.3333, 0.2279], ["C", 0.6667, 0.6667, 0.2279], ["C", 0.8333, 0.0, 0.2279], ["C", 0.6667, 0.1667, 0.2279], ["C", 0.8333, 0.5, 0.2279], ["C", 0.0, 0.8333, 0.2279], ["C", 0.0, 0.3333, 0.2279], ["H", 0.1667, 0.6667, 0.2507], ["H", 0.3333, 0.0, 0.2507], ["H", 0.1667, 0.1667, 0.2507], ["H", 0.3333, 0.5, 0.2507], ["H", 0.5, 0.8333, 0.2507], ["H", 0.5, 0.3333, 0.2507], ["H", 0.6667, 0.6667, 0.2507], ["H", 0.8333, 0.0, 0.2507], ["H", 0.6667, 0.1667, 0.2507], ["H", 0.8333, 0.5, 0.2507], ["H", 0.0, 0.8333, 0.2507], ["H", 0.0, 0.3333, 0.2507], ["O", 0.1556, 0.8065, 0.6178], ["Si", 0.7537, 0.7632, 0.6412], ["O", 0.9921, 0.4435, 0.8146], ["O", 0.9566, 0.1408, 0.9215], ["O", 0.0116, 0.6111, 0.7555], ["O", 0.6472, 0.7397, 0.8736], ["O", 0.9685, 0.5388, 0.8705], ["O", 0.4821, 0.3199, 0.6641], ["O", 0.1913, 0.3039, 0.7277], ["O", 0.4857, 0.9772, 0.9666], ["O", 0.8126, 0.1833, 0.7868], ["O", 0.8295, 0.8517, 0.9158], ["O", 0.7451, 0.5601, 0.7436], ["Si", 0.3941, 0.2905, 0.9467], ["O", 0.4295, 0.2826, 0.8361], ["Si", 0.7827, 0.0959, 0.9127], ["O", 0.7524, 0.3073, 0.8325], ["O", 0.6965, 0.8403, 0.6181], ["Si", 0.5966, 0.861, 0.7423], ["O", 0.5456, 0.8717, 0.6636], ["O", 0.1379, 0.3575, 0.9657], ["Si", 0.004, 0.3721, 0.9513], ["O", 0.9238, 0.9402, 0.8603], ["O", 0.5029, 0.9986, 0.6198], ["Si", 0.051, 0.2687, 0.6404], ["Si", 0.972, 0.0619, 0.8344], ["Si", 0.494, 0.3341, 0.6307], ["O", 0.5672, 0.2856, 0.8813], ["O", 0.6422, 0.3408, 0.6182], ["O", 0.1178, 0.9765, 0.92], ["O", 0.8871, 0.8762, 0.6598], ["Si", 0.7933, 0.8842, 0.8823], ["Si", 0.6379, 0.3878, 0.7384], ["O", 0.6543, 0.0359, 0.7409], ["Nb", 0.2156, 0.6716, 0.749], ["O", 0.1549, 0.5496, 0.7144], ["O", 0.6544, 0.3562, 0.705], ["Si", 0.0218, 0.1847, 0.7291], ["O", 0.2348, 0.8347, 0.7197], ["Si", 0.0176, 0.0164, 0.6754], ["O", 0.4495, 0.4393, 0.9661], ["Si", 0.1654, 0.8554, 0.8054], ["O", 0.8575, 0.2224, 0.9646], ["Si", 0.1567, 0.8537, 0.93], ["O", 0.0522, 0.747, 0.8275], ["O", 0.151, 0.6445, 0.6638], ["O", 0.7322, 0.2152, 0.9125], ["Si", 0.5291, 0.6179, 0.8948], ["O", 0.7027, 0.5122, 0.8486], ["Si", 0.19, 0.5376, 0.6825], ["O", 0.9108, 0.1731, 0.8362], ["Si", 0.9602, 0.5366, 0.9041], ["O", 0.4939, 0.4765, 0.6172], ["O", 0.0198, 0.0347, 0.9646], ["Si", 0.531, 0.2321, 0.6861], ["O", 0.8224, 0.6854, 0.9631], ["O", 0.6448, 0.9622, 0.929], ["O", 0.763, 0.0192, 0.8826], ["O", 0.6034, 0.7925, 0.7113], ["Nb", 0.448, 0.8336, 0.9354], ["O", 0.9448, 0.8111, 0.7682], ["O", 0.0165, 0.4293, 0.9191], ["O", 0.0728, 0.1353, 0.6494], ["Si", 0.2674, 0.9519, 0.6961], ["Si", 0.4944, 0.9839, 0.6548], ["O", 0.1772, 0.3551, 0.6167], ["Si", 0.5293, 0.7312, 0.6807], ["O", 0.2389, 0.8053, 0.7832], ["O", 0.347, 0.6881, 0.9649], ["O", 0.8951, 0.1993, 0.6212], ["O", 0.3358, 0.1546, 0.9686], ["O", 0.0472, 0.6984, 0.9174], ["Si", 0.8819, 0.6359, 0.7648], ["O", 0.3637, 0.5969, 0.6797], ["O", 0.4279, 0.7838, 0.7499], ["Si", 0.8864, 0.9261, 0.7723], ["O", 0.7935, 0.4759, 0.9148], ["Si", 0.5443, 0.3904, 0.859], ["O", 0.3544, 0.1888, 0.617], ["O", 0.5372, 0.2946, 0.9343], ["O", 0.6627, 0.8016, 0.9644], ["O", 0.2234, 0.5181, 0.7654], ["O", 0.2446, 0.2464, 0.9293], ["Nb", 0.8813, 0.5254, 0.8315], ["O", 0.9655, 0.0839, 0.7002], ["O", 0.4895, 0.579, 0.7608], ["O", 0.6234, 0.6729, 0.663], ["Si", 0.1607, 0.6655, 0.6306], ["O", 0.1596, 0.8422, 0.9648], ["Si", 0.7358, 0.737, 0.9411], ["O", 0.7189, 0.8578, 0.7633], ["O", 0.7016, 0.2983, 0.7554], ["O", 0.4722, 0.3365, 0.7458], ["O", 0.4647, 0.4671, 0.8777], ["O", 0.9166, 0.2528, 0.7347], ["Si", 0.8664, 0.271, 0.8166], ["O", 0.3317, 0.9269, 0.6656], ["O", 0.9976, 0.503, 0.9682], ["O", 0.3948, 0.1166, 0.7045], ["Si", 0.2801, 0.1914, 0.8186], ["O", 0.4325, 0.6861, 0.9083], ["O", 0.1294, 0.9699, 0.6865], ["Si", 0.0814, 0.0992, 0.9325], ["O", 0.8243, 0.5678, 0.7965], ["O", 0.2844, 0.2873, 0.7921], ["Nb", 0.3403, 0.4085, 0.7585], ["O", 0.1448, 0.1595, 0.8389], ["O", 0.3087, 0.6733, 0.6174], ["Si", 0.6569, 0.3156, 0.9099], ["O", 0.6096, 0.6041, 0.9236], ["O", 0.0202, 0.5215, 0.6167], ["O", 0.0859, 0.3778, 0.6668], ["O", 0.2474, 0.0275, 0.8102], ["O", 0.916, 0.9674, 0.8059], ["O", 0.5945, 0.1458, 0.6675], ["Si", 0.7698, 0.1935, 0.7537], ["O", 0.3193, 0.8872, 0.9197], ["O", 0.9931, 0.0708, 0.7549], ["O", 0.8121, 0.6764, 0.6204]]}, "structure_after_r2scan": {"lattice_angstrom": [[9.228, 5.328, 0.0], [-9.228, 5.328, 0.0], [0.0, 0.0, 46.958]], "sites_fractional": [["Si", 0.0024, 0.5025, 0.5823], ["Si", 0.1674, 0.8296, 0.5837], ["Si", 0.0017, 0.0009, 0.5774], ["Si", 0.1702, 0.3393, 0.5827], ["Si", 0.3315, 0.6675, 0.5833], ["Si", 0.3375, 0.1668, 0.5828], ["Si", 0.4985, 0.4952, 0.5829], ["Si", 0.6694, 0.8308, 0.5839], ["Si", 0.5029, 0.999, 0.5858], ["Si", 0.6648, 0.3329, 0.584], ["Si", 0.8266, 0.6633, 0.5852], ["Si", 0.8473, 0.1749, 0.5869], ["C", 0.1674, 0.6676, 0.5682], ["C", 0.3345, 0.9981, 0.5711], ["C", 0.1689, 0.168, 0.5703], ["C", 0.3361, 0.5027, 0.57], ["C", 0.503, 0.8336, 0.5713], ["C", 0.5005, 0.3316, 0.5683], ["C", 0.6649, 0.6642, 0.5698], ["C", 0.8351, 0.0028, 0.5709], ["C", 0.6728, 0.1673, 0.5729], ["C", 0.8327, 0.5006, 0.5711], ["C", 0.9989, 0.8315, 0.5715], ["C", 0.0027, 0.3359, 0.5696], ["Si", 0.1672, 0.6669, 0.5294], ["Si", 0.3342, 0.9993, 0.5306], ["Si", 0.1673, 0.1672, 0.5294], ["Si", 0.3339, 0.5011, 0.53], ["Si", 0.5002, 0.833, 0.5307], ["Si", 0.5005, 0.333, 0.5294], ["Si", 0.6656, 0.6653, 0.5301], ["Si", 0.8331, 0.001, 0.5298], ["Si", 0.6684, 0.167, 0.5314], ["Si", 0.8324, 0.4999, 0.5306], ["Si", 0.9995, 0.8322, 0.5298], ["Si", 0.9998, 0.3339, 0.53], ["C", 0.1667, 0.5, 0.5167], ["C", 0.3333, 0.8333, 0.5167], ["C", 0.1667, 1.0, 0.5167], ["C", 0.3333, 0.3333, 0.5167], ["C", 0.5, 0.6667, 0.5167], ["C", 0.5, 0.1667, 0.5167], ["C", 0.6667, 0.5, 0.5167], ["C", 0.8333, 0.8333, 0.5167], ["C", 0.6667, 1.0, 0.5167], ["C", 0.8333, 0.3333, 0.5167], ["C", 0.0, 0.6667, 0.5167], ["C", 0.0, 0.1667, 0.5167], ["Si", 0.1667, 0.5, 0.4764], ["Si", 0.3333, 0.8333, 0.4764], ["Si", 0.1667, 1.0, 0.4764], ["Si", 0.3333, 0.3333, 0.4764], ["Si", 0.5, 0.6667, 0.4764], ["Si", 0.5, 0.1667, 0.4764], ["Si", 0.6667, 0.5, 0.4764], ["Si", 0.8333, 0.8333, 0.4764], ["Si", 0.6667, 1.0, 0.4764], ["Si", 0.8333, 0.3333, 0.4764], ["Si", 0.0, 0.6667, 0.4764], ["Si", 0.0, 0.1667, 0.4764], ["C", 0.1667, 0.6667, 0.4629], ["C", 0.3333, 0.0, 0.4629], ["C", 0.1667, 0.1667, 0.4629], ["C", 0.3333, 0.5, 0.4629], ["C", 0.5, 0.8333, 0.4629], ["C", 0.5, 0.3333, 0.4629], ["C", 0.6667, 0.6667, 0.4629], ["C", 0.8333, 0.0, 0.4629], ["C", 0.6667, 0.1667, 0.4629], ["C", 0.8333, 0.5, 0.4629], ["C", 0.0, 0.8333, 0.4629], ["C", 0.0, 0.3333, 0.4629], ["Si", 0.1667, 0.6667, 0.4227], ["Si", 0.3333, 0.0, 0.4227], ["Si", 0.1667, 0.1667, 0.4227], ["Si", 0.3333, 0.5, 0.4227], ["Si", 0.5, 0.8333, 0.4227], ["Si", 0.5, 0.3333, 0.4227], ["Si", 0.6667, 0.6667, 0.4227], ["Si", 0.8333, 0.0, 0.4227], ["Si", 0.6667, 0.1667, 0.4227], ["Si", 0.8333, 0.5, 0.4227], ["Si", 0.0, 0.8333, 0.4227], ["Si", 0.0, 0.3333, 0.4227], ["C", 1.0, 0.5, 0.4094], ["C", 0.1667, 0.8333, 0.4094], ["C", 0.0, 0.0, 0.4094], ["C", 0.1667, 0.3333, 0.4094], ["C", 0.3333, 0.6667, 0.4094], ["C", 0.3333, 0.1667, 0.4094], ["C", 0.5, 0.5, 0.4094], ["C", 0.6667, 0.8333, 0.4094], ["C", 0.5, 1.0, 0.4094], ["C", 0.6667, 0.3333, 0.4094], ["C", 0.8333, 0.6667, 0.4094], ["C", 0.8333, 0.1667, 0.4094], ["Si", 1.0, 0.5, 0.3691], ["Si", 0.1667, 0.8333, 0.3691], ["Si", 0.0, 0.0, 0.3691], ["Si", 0.1667, 0.3333, 0.3691], ["Si", 0.3333, 0.6667, 0.3691], ["Si", 0.3333, 0.1667, 0.3691], ["Si", 0.5, 0.5, 0.3691], ["Si", 0.6667, 0.8333, 0.3691], ["Si", 0.5, 1.0, 0.3691], ["Si", 0.6667, 0.3333, 0.3691], ["Si", 0.8333, 0.6667, 0.3691], ["Si", 0.8333, 0.1667, 0.3691], ["C", 0.1667, 0.6667, 0.3557], ["C", 0.3333, 0.0, 0.3557], ["C", 0.1667, 0.1667, 0.3557], ["C", 0.3333, 0.5, 0.3557], ["C", 0.5, 0.8333, 0.3557], ["C", 0.5, 0.3333, 0.3557], ["C", 0.6667, 0.6667, 0.3557], ["C", 0.8333, 0.0, 0.3557], ["C", 0.6667, 0.1667, 0.3557], ["C", 0.8333, 0.5, 0.3557], ["C", 0.0, 0.8333, 0.3557], ["C", 0.0, 0.3333, 0.3557], ["H", 0.1667, 0.6667, 0.3329], ["H", 0.3333, 0.0, 0.3329], ["H", 0.1667, 0.1667, 0.3329], ["H", 0.3333, 0.5, 0.3329], ["H", 0.5, 0.8333, 0.3329], ["H", 0.5, 0.3333, 0.3329], ["H", 0.6667, 0.6667, 0.3329], ["H", 0.8333, 0.0, 0.3329], ["H", 0.6667, 0.1667, 0.3329], ["H", 0.8333, 0.5, 0.3329], ["H", 0.0, 0.8333, 0.3329], ["H", 0.0, 0.3333, 0.3329], ["Si", 0.001, 0.5024, 0.0022], ["Si", 0.1641, 0.8332, 0.9991], ["Si", 0.004, 0.0065, 0.9986], ["Si", 0.1619, 0.3375, 0.0001], ["Si", 0.3346, 0.6689, 0.9995], ["Si", 0.3306, 0.1593, 0.0025], ["Si", 0.4884, 0.4876, 0.9993], ["Si", 0.6639, 0.8255, 0.9987], ["Si", 0.4948, 0.9925, 0.9996], ["Si", 0.6647, 0.3324, 0.0061], ["Si", 0.8297, 0.67, 0.9984], ["Si", 0.8363, 0.1738, 0.9988], ["C", 0.1675, 0.6692, 0.0134], ["C", 0.3305, 0.9945, 0.0143], ["C", 0.1671, 0.1709, 0.0134], ["C", 0.3308, 0.5003, 0.013], ["C", 0.5022, 0.8313, 0.0135], ["C", 0.4973, 0.3296, 0.0147], ["C", 0.6602, 0.6585, 0.0126], ["C", 0.8317, 0.0004, 0.0108], ["C", 0.6646, 0.164, 0.0123], ["C", 0.8321, 0.5036, 0.0127], ["C", 0.9975, 0.8349, 0.0122], ["C", 0.9973, 0.334, 0.0152], ["Si", 0.1678, 0.6676, 0.0534], ["Si", 0.3322, 0.9978, 0.0538], ["Si", 0.1661, 0.1673, 0.0535], ["Si", 0.333, 0.5006, 0.0533], ["Si", 0.5003, 0.8324, 0.0533], ["Si", 0.4998, 0.3331, 0.0547], ["Si", 0.665, 0.665, 0.053], ["Si", 0.833, 0.0001, 0.0524], ["Si", 0.6662, 0.1657, 0.0537], ["Si", 0.833, 0.5012, 0.054], ["Si", 0.9994, 0.8339, 0.0528], ["Si", 1.0, 0.333, 0.0542], ["C", 0.1667, 0.5, 0.0669], ["C", 0.3333, 0.8333, 0.0669], ["C", 0.1667, 1.0, 0.0669], ["C", 0.3333, 0.3333, 0.0669], ["C", 0.5, 0.6667, 0.0669], ["C", 0.5, 0.1667, 0.0669], ["C", 0.6667, 0.5, 0.0669], ["C", 0.8333, 0.8333, 0.0669], ["C", 0.6667, 1.0, 0.0669], ["C", 0.8333, 0.3333, 0.0669], ["C", 0.0, 0.6667, 0.0669], ["C", 0.0, 0.1667, 0.0669], ["Si", 0.1667, 0.5, 0.1072], ["Si", 0.3333, 0.8333, 0.1072], ["Si", 0.1667, 1.0, 0.1072], ["Si", 0.3333, 0.3333, 0.1072], ["Si", 0.5, 0.6667, 0.1072], ["Si", 0.5, 0.1667, 0.1072], ["Si", 0.6667, 0.5, 0.1072], ["Si", 0.8333, 0.8333, 0.1072], ["Si", 0.6667, 1.0, 0.1072], ["Si", 0.8333, 0.3333, 0.1072], ["Si", 0.0, 0.6667, 0.1072], ["Si", 0.0, 0.1667, 0.1072], ["C", 0.1667, 0.6667, 0.1207], ["C", 0.3333, 0.0, 0.1207], ["C", 0.1667, 0.1667, 0.1207], ["C", 0.3333, 0.5, 0.1207], ["C", 0.5, 0.8333, 0.1207], ["C", 0.5, 0.3333, 0.1207], ["C", 0.6667, 0.6667, 0.1207], ["C", 0.8333, 0.0, 0.1207], ["C", 0.6667, 0.1667, 0.1207], ["C", 0.8333, 0.5, 0.1207], ["C", 0.0, 0.8333, 0.1207], ["C", 0.0, 0.3333, 0.1207], ["Si", 0.1667, 0.6667, 0.1609], ["Si", 0.3333, 0.0, 0.1609], ["Si", 0.1667, 0.1667, 0.1609], ["Si", 0.3333, 0.5, 0.1609], ["Si", 0.5, 0.8333, 0.1609], ["Si", 0.5, 0.3333, 0.1609], ["Si", 0.6667, 0.6667, 0.1609], ["Si", 0.8333, 0.0, 0.1609], ["Si", 0.6667, 0.1667, 0.1609], ["Si", 0.8333, 0.5, 0.1609], ["Si", 0.0, 0.8333, 0.1609], ["Si", 0.0, 0.3333, 0.1609], ["C", 1.0, 0.5, 0.1741], ["C", 0.1667, 0.8333, 0.1741], ["C", 0.0, 0.0, 0.1741], ["C", 0.1667, 0.3333, 0.1741], ["C", 0.3333, 0.6667, 0.1741], ["C", 0.3333, 0.1667, 0.1741], ["C", 0.5, 0.5, 0.1741], ["C", 0.6667, 0.8333, 0.1741], ["C", 0.5, 1.0, 0.1741], ["C", 0.6667, 0.3333, 0.1741], ["C", 0.8333, 0.6667, 0.1741], ["C", 0.8333, 0.1667, 0.1741], ["Si", 1.0, 0.5, 0.2145], ["Si", 0.1667, 0.8333, 0.2145], ["Si", 0.0, 0.0, 0.2145], ["Si", 0.1667, 0.3333, 0.2145], ["Si", 0.3333, 0.6667, 0.2145], ["Si", 0.3333, 0.1667, 0.2145], ["Si", 0.5, 0.5, 0.2145], ["Si", 0.6667, 0.8333, 0.2145], ["Si", 0.5, 1.0, 0.2145], ["Si", 0.6667, 0.3333, 0.2145], ["Si", 0.8333, 0.6667, 0.2145], ["Si", 0.8333, 0.1667, 0.2145], ["C", 0.1667, 0.6667, 0.2279], ["C", 0.3333, 0.0, 0.2279], ["C", 0.1667, 0.1667, 0.2279], ["C", 0.3333, 0.5, 0.2279], ["C", 0.5, 0.8333, 0.2279], ["C", 0.5, 0.3333, 0.2279], ["C", 0.6667, 0.6667, 0.2279], ["C", 0.8333, 0.0, 0.2279], ["C", 0.6667, 0.1667, 0.2279], ["C", 0.8333, 0.5, 0.2279], ["C", 0.0, 0.8333, 0.2279], ["C", 0.0, 0.3333, 0.2279], ["H", 0.1667, 0.6667, 0.2507], ["H", 0.3333, 0.0, 0.2507], ["H", 0.1667, 0.1667, 0.2507], ["H", 0.3333, 0.5, 0.2507], ["H", 0.5, 0.8333, 0.2507], ["H", 0.5, 0.3333, 0.2507], ["H", 0.6667, 0.6667, 0.2507], ["H", 0.8333, 0.0, 0.2507], ["H", 0.6667, 0.1667, 0.2507], ["H", 0.8333, 0.5, 0.2507], ["H", 0.0, 0.8333, 0.2507], ["H", 0.0, 0.3333, 0.2507], ["O", 0.1524, 0.8004, 0.618], ["Si", 0.7506, 0.7523, 0.6406], ["O", 0.994, 0.4234, 0.8153], ["O", 0.9582, 0.1303, 0.9213], ["O", 0.0141, 0.5893, 0.756], ["O", 0.648, 0.7258, 0.8736], ["O", 0.9753, 0.5285, 0.8707], ["O", 0.48, 0.3091, 0.6645], ["O", 0.1846, 0.2709, 0.727], ["O", 0.489, 0.9717, 0.966], ["O", 0.816, 0.1635, 0.7878], ["O", 0.8296, 0.8405, 0.9159], ["O", 0.745, 0.5355, 0.7449], ["Si", 0.3981, 0.2854, 0.9464], ["O", 0.4309, 0.2668, 0.836], ["Si", 0.7847, 0.0844, 0.912], ["O", 0.7561, 0.2877, 0.8338], ["O", 0.697, 0.8338, 0.6177], ["Si", 0.5976, 0.8388, 0.7419], ["O", 0.5462, 0.8608, 0.662], ["O", 0.1388, 0.3513, 0.9657], ["Si", 0.0052, 0.3658, 0.9514], ["O", 0.9245, 0.9205, 0.8603], ["O", 0.5002, 0.9926, 0.6198], ["Si", 0.0496, 0.2564, 0.6404], ["Si", 0.9736, 0.0398, 0.834], ["Si", 0.4923, 0.3279, 0.6312], ["O", 0.5641, 0.2678, 0.8818], ["O", 0.6394, 0.3345, 0.6181], ["O", 0.1202, 0.9679, 0.9203], ["O", 0.8856, 0.8627, 0.6587], ["Si", 0.7944, 0.87, 0.8821], ["Si", 0.634, 0.3635, 0.7406], ["O", 0.6576, 0.0134, 0.7424], ["Nb", 0.2178, 0.6517, 0.7494], ["O", 0.1567, 0.5294, 0.7148], ["O", 0.6447, 0.3368, 0.7066], ["Si", 0.013, 0.156, 0.729], ["O", 0.2316, 0.8145, 0.7194], ["Si", 0.0155, 0.0003, 0.6746], ["O", 0.4506, 0.4335, 0.9661], ["Si", 0.1764, 0.8402, 0.8057], ["O", 0.8586, 0.2172, 0.9646], ["Si", 0.1575, 0.8437, 0.93], ["O", 0.058, 0.7318, 0.8269], ["O", 0.1442, 0.63, 0.6643], ["O", 0.736, 0.205, 0.9121], ["Si", 0.53, 0.6044, 0.8946], ["O", 0.7049, 0.4933, 0.8492], ["Si", 0.1882, 0.5253, 0.6824], ["O", 0.9163, 0.1538, 0.8367], ["Si", 0.9625, 0.527, 0.9041], ["O", 0.4921, 0.4698, 0.6173], ["O", 0.0221, 0.0296, 0.9645], ["Si", 0.5245, 0.2173, 0.6868], ["O", 0.8224, 0.6793, 0.9634], ["O", 0.6451, 0.9519, 0.9282], ["O", 0.7656, 0.0059, 0.8821], ["O", 0.6084, 0.787, 0.7095], ["Nb", 0.4492, 0.8224, 0.9351], ["O", 0.9427, 0.7863, 0.7682], ["O", 0.0197, 0.4211, 0.9192], ["O", 0.0702, 0.1209, 0.6486], ["Si", 0.2622, 0.9325, 0.6961], ["Si", 0.4922, 0.9725, 0.6547], ["O", 0.175, 0.3452, 0.6167], ["Si", 0.5281, 0.7208, 0.6799], ["O", 0.2454, 0.7864, 0.7832], ["O", 0.3456, 0.6807, 0.9648], ["O", 0.8947, 0.1914, 0.6209], ["O", 0.3386, 0.1507, 0.9687], ["O", 0.0459, 0.6886, 0.9176], ["Si", 0.8834, 0.6124, 0.7656], ["O", 0.3618, 0.589, 0.678], ["O", 0.4288, 0.7615, 0.7492], ["Si", 0.8806, 0.897, 0.7724], ["O", 0.7951, 0.4644, 0.9145], ["Si", 0.5445, 0.3736, 0.8592], ["O", 0.3526, 0.1848, 0.617], ["O", 0.5415, 0.2875, 0.9348], ["O", 0.6597, 0.7923, 0.9641], ["O", 0.2294, 0.4981, 0.7662], ["O", 0.2479, 0.2392, 0.9291], ["Nb", 0.8836, 0.5053, 0.8321], ["O", 0.9592, 0.0643, 0.6992], ["O", 0.4734, 0.5463, 0.7431], ["O", 0.6193, 0.66, 0.6618], ["Si", 0.1578, 0.6598, 0.6313], ["O", 0.1591, 0.8347, 0.9648], ["Si", 0.7347, 0.7271, 0.9411], ["O", 0.7119, 0.8229, 0.7632], ["O", 0.7025, 0.2748, 0.7559], ["O", 0.471, 0.3088, 0.7505], ["O", 0.4668, 0.4526, 0.878], ["O", 0.9164, 0.2314, 0.7353], ["Si", 0.8693, 0.2509, 0.8176], ["O", 0.3284, 0.9094, 0.6654], ["O", 0.9988, 0.4974, 0.9679], ["O", 0.3868, 0.0987, 0.7043], ["Si", 0.2842, 0.1763, 0.8174], ["O", 0.4345, 0.6742, 0.9086], ["O", 0.1254, 0.9509, 0.6855], ["Si", 0.0846, 0.0917, 0.9324], ["O", 0.8251, 0.5441, 0.7971], ["O", 0.2839, 0.2739, 0.7919], ["Nb", 0.3311, 0.3847, 0.7555], ["O", 0.1462, 0.1328, 0.8379], ["O", 0.3052, 0.6684, 0.6175], ["Si", 0.6585, 0.3038, 0.91], ["O", 0.6107, 0.5923, 0.9237], ["O", 0.0185, 0.5177, 0.6166], ["O", 0.0856, 0.3653, 0.6667], ["O", 0.2573, 0.013, 0.8087], ["O", 0.9105, 0.9438, 0.8057], ["O", 0.5896, 0.1336, 0.6677], ["Si", 0.7712, 0.1713, 0.755], ["O", 0.3189, 0.8741, 0.9196], ["O", 0.983, 0.0394, 0.7539], ["O", 0.8081, 0.666, 0.6196]]}, "definitions": "The barrier for holes is the channel's valence edge less the insulator's, and that for electrons is the insulator's conduction edge less the channel's. By our own rule, the glass's valence edge passes over one filled level for every 20 anions, which in oxides usually puts it 0.2 to 0.7 eV under the highest, and with nitrogen can put it further. Its conduction edge passes over up to as many empty levels that are spread over fewer than ten atoms.", "run_times": ["r²SCAN and HSE06 on the channel's crystal (8 atoms): 8 s on 16 vCPUs (Intel Xeon).", "melt, quench and vibrations of the glass with PET-MAD, 6 runs (113 atoms): 2,603 to 3,051 s each on 4 vCPUs (AMD EPYC).", "r²SCAN relaxation of the glass in the DFT code, 6 runs (113 atoms): 96 to 999 s each on 16 vCPUs (AMD EPYC, Intel Xeon).", "levels of the glass in the DFT code, once with HSE06 and twice with dielectric-dependent PBE0, 6 runs (113 atoms): 192 to 512 s each on 16 vCPUs (AMD EPYC, Intel Xeon).", "melt and quench of the insulator on the channel with PET-MAD, 10 runs (287 atoms): 746 to 1,639 s each on 16 vCPUs (AMD EPYC, Intel Xeon).", "r²SCAN relaxation of the stack in the DFT code, 10 runs (383 atoms): 158 to 807 s each on 16 vCPUs (AMD EPYC, Intel Xeon)."]}